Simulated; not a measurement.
{"formula": "ZrPd", "space_group": "Cmcm", "property": "relaxed structure and ground state", "method": {"name": "rev-vdW-DF2", "program": "VASP 6.6.1", "in_general": "The crystal is relaxed with density functional theory in VASP, a plane-wave PAW code, using rev-vdW-DF2, a nonlocal van der Waals functional, with spin. DFT starts from a learned potential's guess (PET-MAD or PET-OMat) where that lies near the starting structure, and from the starting structure too where the guess goes far. A few collinear magnetic orders are tried wherever a moment survives, and the relaxation keeps the starting symmetry unless such an order lowers it. All this is at 0 K, for perfectly ordered crystals, without zero-point energy, spin–orbit coupling or a Hubbard U. VASP gives the energies, forces and stresses, and our own optimiser moves the atoms and the cell, with the stress corrected for the finite cutoff."}, "values": {"volume_Å3_per_atom": 18.9, "density_g_per_cm3": 8.68, "formation_energy_eV_per_atom": -0.679, "band_gap_eV": 0.0, "magnetic_order": "none"}, "structure": {"cell": {"a": 3.357, "b": 10.353, "c": 4.349}, "sites": [["Zr", "4c", 0, 0.1416, 0.25], ["Pd", "4c", 0, 0.4111, 0.25]], "relaxed_in": "rev-vdW-DF2", "starting_structure": "a calculated one from the Materials Project", "before_relaxation": {"space_group": "Cmcm", "cell": {"a": 3.377, "b": 10.417, "c": 4.333}, "sites": [["Zr", "4c", 0, 0.1408, 0.25], ["Pd", "4c", 0, 0.4108, 0.25]]}}, "notes_on_the_results": {"notes": ["Relaxed ZrPd: space group Cmcm, 4 atoms in the primitive cell, 18.90 Å³ per atom, 8.68 g/cm³", "Neighbours: Zr has 7 Pd (1 at 2.79, 4 at 2.80 and 2 at 2.92 Å) and 8 Zr (2 at 3.36, 4 at 3.55 and 2 at 3.65 Å). Pd has 7 Zr (1 at 2.79, 4 at 2.80 and 2 at 2.92 Å) and 2 Pd at 2.85 Å.", "Formation energy: −0.679 eV per atom, from hcp Zr (space group P6_3/mmc) and fcc Pd (space group Fm-3m, ferromagnetic in rev-vdW-DF2, unlike the real metal).", "Magnetism: no moments. No lower state came from starting with parallel spins.", "Band gap (rev-vdW-DF2): none, so it is a metal. The density of states at the Fermi level, averaged over about 0.1 eV, is 0.69 per eV per atom."]}, "run_times": {"this_calculation": ["VASP, rev-vdW-DF2 single point, 3 runs (4 atoms, light settings): from 30 s (72 k-points, spin-polarised) to 55 s (320 k-points, spin-polarised) on 16 vCPUs (AMD EPYC), summing to 2.0 min.", "The learned potential PET-OMat, finite-difference Hessian to precondition DFT's relaxation, 2 runs (4 atoms): 8 s each on 4 vCPUs (Intel Xeon).", "VASP, rev-vdW-DF2 relaxation, 2 runs (4 atoms): 4.0 min (240 k-points, 7 steps) and 7.5 min (1,536 k-points, 5 steps) on 16 vCPUs (AMD EPYC).", "VASP, rev-vdW-DF2 single point with band energies (4 atoms, 576 k-points, bands at 256 k-points): 69 s on 16 vCPUs (Intel Xeon).", "Together these used 3.9 vCPU-hours."]}}